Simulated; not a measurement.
{"formula": "ErBi", "space_group": "Fm-3m", "property": "Seebeck coefficient against doping and temperature", "of": {"carriers": "holes"}, "method": {"name": "Boltzmann equation at a constant relaxation time, on HSE06's bands without spin–orbit coupling, as our own script fitted them to its levels and r²SCAN's", "program": "Our DFT code and BoltzTraP2 26.3.1", "known_error": "In our tests on five undoped semimetals at 300 K, it had the wrong sign in two, and missed the measured coefficients by 8 to 79 μV/K, while it gave another, Fe₂VAl, a false gap of about 1 eV. In later tests with our DFT code on ScAs and WSi₂, whose bands overlap by over 1 eV, it had the right signs, and missed their small coefficients by up to 7 μV/K. Our only test on a doped crystal whose bands overlap by over 0.1 eV in r²SCAN was Cu₃SbSe₄, which is really a semiconductor, and there it missed measured coefficients by up to 370 μV/K. Those tests were with spin–orbit coupling."}, "notes": ["Each mass is that of one parabolic band with as many holes and the same conductivity or Seebeck coefficient. Those are of the holes alone, and count the undoped crystal's own among them.", "While one sign of carrier conducts, the coefficient depends on how the relaxation time changes with energy, and not on its length. The second set of values has scattering in proportion to the density of states, which in doped crystals missed measurements by more, nearly always falling short, and sometimes had the wrong sign. Among undoped semimetals it had the measured sign in CoSi, NbP, NbAs, TaAs and ScAs, but on r²SCAN's bands not in Fe₂VAl.", "Doping only moves the Fermi level in the static crystal's bands, which is crude at 10²¹ per cm³. Phonon drag and polarons are left out, and whether the crystal can be so doped or so heated isn't calculated.", "The remaining notes are on the crystal's structure and ground state.", "Er is calculated as trivalent, with its 4f electrons held in the core, so their moment and levels are left out. Its PAW file is pslibrary's, regenerated with an added f projector that was set by agreement with VASP.", "The ground state's values with spin–orbit coupling are our DFT code's without it, plus the changes that VASP finds in r²SCAN, since our DFT code can't add it with our PAW files that hold 4f electrons in the core."], "caution": "Some of these results are doubtful; see the notes after them.", "structure": {"cell": {"a": 6.218}, "sites": [["Er", "4a", 0, 0, 0], ["Bi", "4b", 0.5, 0.5, 0.5]], "relaxed_in": "r²SCAN+rVV10", "starting_structure": "a measured one from the Crystallography Open Database"}, "values": {"net_doping_per_cm3": [1e+18, 1e+19, 1e+20, 1e+21], "seebeck_coefficient_microvolt_per_K": {"300 K": [-5, -5, -5, 5], "600 K": [-10, -10, -9, 10], "900 K": [-14, -14, -12, 14]}, "seebeck_coefficient_with_scattering_by_density_of_states_microvolt_per_K": {"300 K": [-1, -1, -1, 6], "600 K": [-1, -1, 0, 6], "900 K": [0, 0, 0, 5]}, "conductivity_over_relaxation_time_1e18_per_ohm_m_s": {"300 K": [110, 110, 110, 110], "600 K": [110, 110, 110, 110], "900 K": [120, 120, 110, 110]}, "undoped_seebeck_coefficient_microvolt_per_K": {"300 K": -5, "600 K": -10, "900 K": -14}, "undoped_seebeck_coefficient_with_scattering_by_density_of_states_microvolt_per_K": {"300 K": -1, "600 K": -1, "900 K": 0}, "undoped_conductivity_over_relaxation_time_1e18_per_ohm_m_s": {"300 K": 110, "600 K": 110, "900 K": 120}, "undoped_carriers_of_each_sign_per_cm3": {"300 K": 4.1e+20, "600 K": 4.3e+20, "900 K": 4.5e+20}, "fermi_level_below_the_valence_band_top_eV": {"300 K": [0.69, 0.7, 0.72, 1.01], "600 K": [0.7, 0.7, 0.73, 1.01], "900 K": [0.7, 0.7, 0.73, 1.01]}, "conductivity_mass_in_electron_masses": {"300 K": [0.21, 0.21, 0.21, 0.28], "600 K": [0.21, 0.21, 0.22, 0.28], "900 K": [0.22, 0.22, 0.22, 0.29]}, "seebeck_mass_in_electron_masses": {"300 K": [0.31, 0.31, 0.31, 0.4], "600 K": [0.31, 0.31, 0.32, 0.39], "900 K": [0.32, 0.32, 0.33, 0.39]}, "highest_power_factor_over_relaxation_time_1e10_W_per_m_K2_s": {"300 K": 0.3, "600 K": 1.1, "900 K": 2.2}, "doping_at_that_power_factor_per_cm3": {"300 K": 1e+21, "600 K": 1e+21, "900 K": 1e+21}, "seebeck_coefficient_at_that_power_factor_microvolt_per_K": {"300 K": 5, "600 K": 10, "900 K": 14}, "overlap_of_these_bands_eV": 1.07}, "ground_state": {"method": "r²SCAN+rVV10", "program": "our DFT code", "energy_above_hull_meV_per_atom": 0, "magnetic_order_without_4f_moments": "none"}, "notes_on_the_results": {"notes": ["The bands are r²SCAN's, corrected by a fit to HSE06's own levels at 58 k-points. Near the edges the fit misses a point that is left out of it by about 1 meV, on average.", "The bands have an overlap of 1.07 eV, against an overlap of 1.05 eV in r²SCAN. A narrow gap or an overlap can change much with the method, and these results with it. The 4f electrons of Er are held in the core. That leaves out their moments, which would scatter the carriers, and their levels, which may lie in the gap and trap them.", "Within 0.3 eV of their top, the valence bands have maxima at Γ (one valley, shared by 3 bands).", "These bands leave out spin–orbit coupling, which our DFT code can't give with the PAW files that we made to hold 4f in the core. It would change the coefficient wherever it splits or moves a band's edge, and may well split the holes', which several bands share. In VASP's r²SCAN, the bands have an overlap of 1.49 eV with it, and an overlap of 1.03 eV without.", "BoltzTraP2 interpolated the bands from 599 k-points that symmetry leaves distinct, and misses further points in and around the overlap by about 2 meV.", "If the real crystal has a gap, even HSE06 may leave it too narrow or closed, since the structure was relaxed without one, which can move the bonds that set it.", "The undoped crystal's own electrons and holes change the coefficient by 10 μV/K or more up to 10²⁰ per cm³ at 300 K, up to 10²¹ at 600 K and up to 10²¹ at 900 K, and the second set's often at heavier doping and lower temperature too. Those values, of which some even have their sign reversed, hang on the overlap, and on giving electrons and holes the same relaxation time.", "The undoped values hang on the overlap, and the coefficient above all on the assumption that electrons and holes have the same relaxation time.", "The highest power factor is sought among the dopings of 10¹⁷ to 10²¹ per cm³ that give the coefficient the carriers' own sign, and leave the Fermi level within 0.5 eV of the overlap. At 300, 600 and 900 K it is still rising at one of those limits. At 300, 600 and 900 K its coefficient is under 100 μV/K in size, so the carriers' own conduction of heat would leave a poor thermoelectric."]}, "run_times": {"this_property": ["Our DFT code, r²SCAN single point, 2 runs (2 atoms): 5 s (6×6×6 k-mesh) and 7 s (15×15×15 k-mesh) on 4 vCPUs (Intel Xeon).", "Our DFT code, r²SCAN single point with band energies, 8 runs (2 atoms): from 4 s (1,024 k-points, bands at 35 k-points) to 11 s (1,024 k-points, bands at 248 k-points) on 4 vCPUs (Intel Xeon), summing to 50 s.", "Gaussian-process model of a hybrid's correction to the bands, 3 runs: 1 to 2 s each on 4 vCPUs (AMD EPYC), summing to 4 s.", "Our DFT code, HSE06 single point with band energies, 2 runs (2 atoms, 5×5×5 k-mesh, light settings): 44 s (bands at 20 k-points) and 65 s (bands at 28 k-points) on 16 vCPUs (AMD EPYC).", "BoltzTraP2, band interpolation and Boltzmann transport (2 atoms, 6 bands, 599 irreducible k-points): 32 s on 4 vCPUs (AMD EPYC).", "BoltzTraP2, band interpolation and search for valleys (2 atoms, 6 bands, 599 irreducible k-points): 32 s on 4 vCPUs (AMD EPYC).", "Together these used 38 vCPU-minutes."]}}